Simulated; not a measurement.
{"formula": "YPt2ZnGa2", "space_group": "P-3m1", "property": "Bader charges", "method": {"name": "r²SCAN, with Bader's analysis of the density", "program": "our DFT code", "known_error": "In our tests on over 100 crystals, our DFT code's and VASP's mean charges of an element differed by 0.01 e in the median, and by about 0.3 e at most, in perchlorates, where our DFT code's match a calculation with all the electrons."}, "notes": ["A Bader charge is not an oxidation state: in a salt it's usually smaller, and in an alloy it also counts how the atoms share the space.", "Our own script averages the atoms' charges, and gives any maximum of the density on a bond between two like atoms of a non-metal or metalloid to those atoms.", "Electrons between the atoms, as in an electride, count as an atom's unless the density has a maximum there.", "The values leave out spin–orbit coupling."], "values": {"mean_charges_e": {"Y": 1.85, "Pt": -1.5, "Zn": 0.44, "Ga": 0.36}, "mean_basin_volumes_Å3": {"Y": 15.0, "Pt": 24.7, "Zn": 12.4, "Ga": 14.4}}, "structure": {"cell": {"a": 4.321, "c": 6.528}, "sites": [["Y", "1a", 0, 0, 0], ["Pt", "2d", "1/3", "2/3", 0.2915], ["Zn", "1b", 0, 0, 0.5], ["Ga", "2d", "1/3", "2/3", 0.7042]], "relaxed_in": "r²SCAN", "starting_structure": "a calculated one from the Alexandria database"}, "ground_state": {"method": "r²SCAN", "program": "our DFT code", "energy_above_hull_meV_per_atom": 43, "magnetic_order": "none"}, "run_times": {"this_property": ["Our DFT code, r²SCAN single point with Bader charges (6 atoms, 972 k-points): 19 s on 4 vCPUs (AMD EPYC)."]}}